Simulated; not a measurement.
{"formula": "Ca2MgCu3Ga4", "space_group": "P-4m2", "property": "electric field gradients and quadrupole couplings", "method": {"name": "r²SCAN", "program": "dft", "known_error": "In our tests on 74 crystals, 83 quadrupole couplings of various elements lay typically 10% from the measured ones, and within 25% four times in five, though small ones can be far off."}, "notes": ["The gradients are for atoms at rest. Vzz is the tensor's principal value of largest size. A coupling is the size of eQVzz/h, for the isotope's tabulated quadrupole moment Q (Stone, IAEA, INDC(NDS)-0833, 2021). A site's number counts its element's sites in the structure's order."], "caution": "Some of these results are doubtful; see the notes after them.", "values": {"sites": {"Ca": {"Vzz_1e21_V_per_m2": 1.52, "asymmetry": 0.24, "isotope": "43Ca", "quadrupole_coupling_size_MHz": 1.5, "highest_NQR_line_MHz": 0.319}, "Mg": {"Vzz_1e21_V_per_m2": -0.61, "asymmetry": 0.0, "isotope": "25Mg", "quadrupole_coupling_size_MHz": 2.95, "highest_NQR_line_MHz": 0.886}, "Cu1": {"Vzz_1e21_V_per_m2": -1.46, "asymmetry": 0.0, "Vzz_axis": "along c", "isotope": "63Cu", "quadrupole_coupling_size_MHz": 7.79, "highest_NQR_line_MHz": 3.89}, "Cu2": {"Vzz_1e21_V_per_m2": -1.01, "asymmetry": 0.09, "Vzz_axis": "along c (towards a neighbouring Ga)", "isotope": "63Cu", "quadrupole_coupling_size_MHz": 5.39, "highest_NQR_line_MHz": 2.7}, "Ga1": {"Vzz_1e21_V_per_m2": -2.66, "asymmetry": 0.0, "isotope": "69Ga", "quadrupole_coupling_size_MHz": 11.0, "highest_NQR_line_MHz": 5.5}, "Ga2": {"Vzz_1e21_V_per_m2": -2.59, "asymmetry": 0.0, "isotope": "69Ga", "quadrupole_coupling_size_MHz": 10.7, "highest_NQR_line_MHz": 5.36}, "Ga3": {"Vzz_1e21_V_per_m2": -3.87, "asymmetry": 0.3, "isotope": "69Ga", "quadrupole_coupling_size_MHz": 16.0, "highest_NQR_line_MHz": 8.12}}}, "structure": {"cell": {"a": 4.114, "c": 10.889}, "sites": [["Ca", "2g", 0, 0.5, 0.264], ["Mg", "1a", 0, 0, 0], ["Cu", "1b", 0.5, 0.5, 0], ["Cu", "2g", 0, 0.5, 0.6264], ["Ga", "1c", 0.5, 0.5, 0.5], ["Ga", "1d", 0, 0, 0.5], ["Ga", "2g", 0, 0.5, 0.8477]], "relaxed_in": "r²SCAN", "starting_structure": "a calculated one from the Alexandria database"}, "ground_state": {"method": "r²SCAN", "program": "dft", "energy_above_hull_meV_per_atom": 83, "magnetic_order": "none"}, "notes_on_the_results": {"notes": ["At Cu2, a coarser mesh of k-points changes the gradient by 8%.", "By Löwdin's projections, Cu1's d orbitals hold 9.74 electrons, and dxy + dx²−y² − (dxz + dyz)/2 − dz² is +0.02, with z along the axis of Vzz; Cu2's d orbitals hold 9.70 electrons, and dxy + dx²−y² − (dxz + dyz)/2 − dz² is 0.00, with z along the axis of Vzz. These counts move charge from anions to cations, so they compare only between sites with like neighbours, and to about 0.03 electron. A positive imbalance makes Vzz more positive, but uneven p orbitals, which aren't counted, often outweigh it.", "At Ca, Mg, Ga1, Ga2 and Ga3, a coarser mesh of k-points may change the gradient by up to a quarter, or by 0.04 × 10²¹ V/m² where it is small."]}, "run_times": {"this_property": ["r²SCAN single point with electric field gradients (10 atoms, 2,250 k-points): 33 s on 16 vCPUs (AMD EPYC).", "r²SCAN single point with electric field gradients (10 atoms, 968 k-points): 33 s on 4 vCPUs (AMD EPYC).", "r²SCAN single point (10 atoms, 486 k-points): 33 s on 4 vCPUs (AMD EPYC).", "Together these used 13 vCPU-minutes."]}}